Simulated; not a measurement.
{"formula": "MnSnS3", "space_group": "Pnma", "property": "magnetic ground state among collinear orders", "method": {"name": "r²SCAN+rVV10", "program": "dft", "known_error": "On metals of V to Ni other than oxides and halides in our tests, it told rightly whether a magnet has a net moment or is an antiferromagnet in 82 of 96, made strong magnets' net moments 14% too large on average, and gave moments to 13 of 22 that have no magnetic order. Its competing phases and elements may have used one too. Put on one zero, their energies agreed within 0.13 meV per atom in nine of ten, but about one magnetic run in fifty ended in another state."}, "notes": ["The moments are spins alone, and a site's is that within a sphere whose radius is about 0.4 of its atom's shortest bond.", "A label such as S1 counts that element's sites, in the structure's order.", "The values with spin–orbit coupling rest on a further run, with no atom moved and the spins started along c. All the others leave it out.", "The polarisation is averaged over about 0.1 eV.", "Moments that are too large can reverse the polarisation's sign, as they do in iron.", "In our tests, without rVV10, r²SCAN made most magnetic metals' net moments too large, a few by over half. A weak moment can be several times too large, and even a large one may not be real.", "Without a U, r²SCAN+rVV10 can turn an insulating sulfide or selenide with moments into a metal, as r²SCAN did GaV₄S₈ in our tests, though most such metals had no gap in HSE06 either."], "caution": "Some of these results are doubtful; see the notes after them.", "values": {"magnetic_order": "ferromagnetic", "kind_of_order_is_decided_in_this_method": true, "net_moment_μB_per_formula_unit": 3.01, "magnetisation_T": 0.35, "site_moments_μB": {"Mn": 3.11, "S1": -0.14, "S2": -0.08, "S3": -0.06}, "spin_polarisation_at_fermi_level_percent": 81, "with_spin_orbit": {"sizes_of_spin_moments_μB": {"Mn": 3.11}, "net_spin_moment_μB_per_formula_unit": 3.02}, "without_it_on_the_same_k_points": {"sizes_of_spin_moments_μB": {"Mn": 3.11}, "net_spin_moment_μB_per_formula_unit": 3.02}, "list_of_orders": [{"order": "parallel spins", "energy_meV_per_magnetic_atom": 0}, {"order": "spins opposed in none of the Mn–Mn pairs at 3.50 Å, all at 6.32 Å and half at 6.80 Å", "energy_meV_per_magnetic_atom": 22}, {"order": "spins opposed in none of the Mn–Mn pairs at 3.50 Å, none at 6.32 Å and all at 6.80 Å", "energy_meV_per_magnetic_atom": 22}, {"order": "spins opposed in 1/4 of the Mn–Mn pairs at 3.50 Å, 3/4 at 6.32 Å and half at 6.80 Å", "energy_meV_per_magnetic_atom": 28}, {"order": "spins opposed in all of the Mn–Mn pairs at 3.50 Å, none at 6.32 Å and half at 6.80 Å", "energy_meV_per_magnetic_atom": 33}]}, "structure": {"cell": {"a": 8.648, "b": 3.564, "c": 13.055}, "sites": [["Mn", "4c", 0.1574, 0.25, 0.0491], ["Sn", "4c", 0.0209, 0.25, 0.666], ["S", "4c", 0.0077, 0.25, 0.8978], ["S", "4c", 0.184, 0.25, 0.4891], ["S", "4c", 0.274, 0.25, 0.2107]], "relaxed_in": "r²SCAN+rVV10", "starting_structure": "a calculated one from the Open Quantum Materials Database"}, "ground_state": {"method": "r²SCAN+rVV10", "program": "dft", "energy_above_hull_meV_per_atom": 93}, "notes_on_the_results": {"notes": ["By their coarse meshes of k-points, the list's energies can be several meV off.", "This is the lowest state found from 11 collinear starts. The list's distances and energies, per Mn, are from rougher runs with fewer k-points, on the structure relaxed from parallel spins. With the two compared states relaxed and with the full k-points, the best other state lies 18.2 meV per Mn higher. The list leaves out further states, from +33 up.", "It isn't a half-metal: the minority spin has a gap of 0.41 eV, but the Fermi level lies 0.10 eV below it."]}}